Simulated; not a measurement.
{"subject": "Diffusion of one Ru adatom on Au(111) under 3% of biaxial compression", "series": ["Adatoms on Au(111) under 3% of biaxial compression, in which the adatom changes", "Ru adatoms on Au(111), under strain, in which the biaxial strain changes"], "substrate": "The cell has Au₆₄ and one adatom, in 11.25 × 11.25 Å at 60°, and is 22.6 Å high. It was cut from the fcc crystal (a = 4.101 Å in r²SCAN+rVV10), with close-packed rows along x, and its lowest 32 atoms are held. The clean slab was relaxed in each semilocal method, also from one random shake, which found nothing lower by over 0.02 eV. No other reconstruction was tried, whatever the real face does.", "method": {"r²SCAN+rVV10": "Plane-wave PAW in the DFT code, with a cutoff of 450 eV (the middle of a smooth one), 3 × 3 k-points centred on Γ, Gaussian smearing of 0.15 eV extrapolated to zero, and a dipole correction. Spin is collinear, with a free moment. Each site and saddle is converged to 0.03 eV/Å on DFT's own forces, and each saddle's DFT curvature along its path is negative or nearly zero, unless a doubt says otherwise. Forces had an SCF tolerance of 1e-6 eV an atom, which is looser than the default. Each energy had the default, and the program's search for lower electronic states.", "PBEsol": "Converged in the same way at its own lattice constant (-0.4%), with a cutoff of 420 eV. Its points began at r²SCAN+rVV10's, and it had no search of its own for other sites or paths.", "RPBE": "Converged in the same way at its own lattice constant (+2.4%), with a cutoff of 420 eV. Its points began at r²SCAN+rVV10's, and it had no search of its own for other sites or paths.", "search": "The learned potential PET-MAD-S v1.6.0 and then PET-OMat-S v1.0.0, corrected to this case's 18 r²SCAN+rVV10 points, proposed the structures. From 6 unlike places it found 2 sites and traced 3 paths between sites, and 6 exchanges with one surface atom, of which DFT followed the lowest if it came within about 0.6 eV of the hops. Every energy here is DFT's, but which sites a saddle joins, and the stability of each point in other directions, rest on that corrected potential. An exchange that DFT didn't follow can still end far below the adatom's lowest site.", "left_out": "The energies have no zero-point or thermal part, and no spin–orbit coupling. The cell is neutral, and the surface has no defects but those named."}, "known_errors": ["No measurement on a strained, capped, alloyed or partly covered metal was compared. Against 87 measured barriers on flat faces, mostly of metals, r²SCAN+rVV10's median error is 26% (0.08 eV), more often too high than too low, which misses our mark of 20%. Between cases that share an adatom or a substrate and differ by over 0.1 eV, it has the right order in 169 of 186 pairs, with a mean error of 47% of the mean difference. The measurements have errors too, and those of different laboratories sometimes differ severalfold. On the 67 that all three have, the median errors are 25% in r²SCAN+rVV10, 26% in PBEsol and 19% in RPBE.", "Against 26 measured adsorption energies of metal atoms, nearly all on metals, r²SCAN+rVV10's median error is 26% (0.53 eV; always guessing the measured median gives 15%), and it binds too strongly in 21. That misses our mark of 10%.", "A harder search from other starts, begun on another potential, was made for 24 random cases of this sort. It changed none of 31 barriers by over 0.03 eV, and 2 more had a value in only one of the searches. Rearranged structures are only met by chance, and it met one over 0.1 eV below the usual search's lowest in 1 of those cases. In one its lowest site was 1.6 eV (20%) higher.", "In 15 random cases on flat metals, two more layers with a finer k-mesh and more vacuum changed barriers by a mean of 0.01 eV (2% of their mean size) and at most 0.03 eV, and adsorption energies by a mean of 0.04 eV (1% or less of their mean size) and at most 0.14 eV. In 1 case the larger cell gave no barrier. In one more the two cells' lowest sites were unlike structures, 2.8 eV apart.", "In 11 random cases on flat metals, a wider cell changed barriers by a mean of 0.01 eV (3% of their mean size) and at most 0.07 eV, and adsorption energies by a mean of 0.04 eV (1% of their mean size) and at most 0.11 eV. In one more the two cells' lowest sites were unlike structures, 1.1 eV apart."], "meanings": "An adsorption energy is from the clean slab and the free atom, and is negative where the atom binds. A barrier for hopping is the highest saddle on the lowest route that was found from the adatom's lowest site to a copy of it, less that site's energy. A structure counts as rearranged, and not as a site, if an atom of the slab has left its place, or if the adatom lies over 2 Å below where it would touch the slab from above (by covalent radii).", "energies_eV": {"barrier for hopping, in the easiest direction": {"r²SCAN+rVV10": 0.106, "PBEsol": 0.059, "RPBE": 0.125}, "adsorption energy": {"r²SCAN+rVV10": -3.19, "PBEsol": -3.592, "RPBE": -2.565}}, "agreement_between_methods": ["The barrier for hopping spans 0.066 eV among these 3 methods, or 68% of their mean size.", "The adsorption energy spans 1.027 eV among these 3 methods, or 33% of their mean size.", "They agree on the sign of each energy that more than one of them gives."], "rates_per_second": {"about": "At 25, 100, 250 and 400 °C, for crossing one copy of that saddle from the site that its barrier counts from, by transition-state theory with no tunnelling or recrossing. Every method takes r²SCAN+rVV10's prefactors, which treat the adatom alone, on a held slab, as a quantum harmonic oscillator. The prefactors haven't been checked against measurements, and an error of 0.1 eV in a barrier changes a rate 49-fold at 25 °C and 5.6-fold at 400 °C.", "hopping, in the easiest direction": {"prefactor": "2.9e12, 2.9e12, 2.9e12, 2.9e12 (from vibrations of 2.0, 3.2 and 4.8 THz at the site, and 2.4 and 4.5 THz across the saddle)", "note": "The barrier is under 3 kT from 25 °C in PBEsol, and from 250 °C in r²SCAN+rVV10 and RPBE. The motion is then no longer by separate hops, and the rate is only a scale.", "r²SCAN+rVV10": "4.7e10, 1.1e11, 2.8e11, 4.6e11", "PBEsol": "2.9e11, 4.6e11, 7.8e11, 1.0e12", "RPBE": "2.2e10, 6.0e10, 1.8e11, 3.3e11", "fastest_over_slowest": "13, 7.8, 4.3, 3.1"}}, "routes_in_r²SCAN+rVV10": {"barrier for hopping, in the easiest direction": "Routes of this height span the whole plane. On the corrected potential one of them has 3 moves, of 0.8, 0.7 and 1.4 Å, and advances by (2.8, 0.0) Å."}, "sites_and_saddles_in_r²SCAN+rVV10": {"lowest site": {"place": "a bridge", "nearest_neighbours_A": "2 Au at 2.59, 1 Au at 2.83, 1 Au at 2.88", "height_over_the_clean_slab's_outermost_atom_A": 1.88, "most_displaced_atom_of_the_slab": "Au, by 0.34 Å", "adatom's_Bader_charge_e": 0.47, "adatom's_Hirshfeld_moment_muB": 2.8, "cell's_moment_muB": 2.64, "change_in_the_work_function_eV": -0.62, "atoms_around_the_adatom_A": "Ru 0.00 0.00 0.00; Au -0.71 1.36 -2.09; Au 0.83 -1.29 -2.09; Au -2.02 -1.16 -1.60; Au 2.10 1.21 -1.54; Au -3.51 1.25 -1.87; Au -0.67 -3.66 -1.87"}, "saddle of the hop": {"energy_over_the_lowest_site_eV": 0.106, "place": "an hcp hollow (above an atom of the second layer)", "nearest_neighbours_A": "1 Au at 2.63, 2 Au at 2.65", "height_over_the_clean_slab's_outermost_atom_A": 1.97, "most_displaced_atom_of_the_slab": "Au, by 0.11 Å", "adatom's_Bader_charge_e": 0.47, "adatom's_Hirshfeld_moment_muB": 2.91, "cell's_moment_muB": 2.85, "change_in_the_work_function_eV": -0.7, "adatom's_rough_share_of_the_motion_along_the_path": 0.6, "atoms_around_the_adatom_A": "Ru 0.00 0.00 0.00; Au -1.40 0.83 -2.06; Au 0.08 -1.71 -2.02; Au 1.53 0.82 -2.00; Au -2.75 -1.65 -1.92; Au 0.07 3.24 -1.92; Au 2.90 -1.65 -1.93"}}, "clean_surface": {"work_function_eV": {"r²SCAN+rVV10": 5.29, "PBEsol": 5.27, "RPBE": 5.06}, "top_layer's_d_band_centre_from_the_Fermi_level_eV": {"r²SCAN+rVV10": {"Au": -3.7}}}, "free_atom": {"moment_muB": {"r²SCAN+rVV10": 4.0, "PBEsol": 4.0, "RPBE": 4.0}}, "run_times": ["r²SCAN+rVV10 relaxation of a bulk metal in the DFT code (1 atoms): 8 s on 8 vCPUs (AMD EPYC).", "r²SCAN+rVV10 relaxation of a clean slab (64 atoms): 347 s on 16 vCPUs (AMD EPYC).", "search for sites and paths on the learned potential PET-MAD-S v1.6.0 (65 atoms): 460 s on 8 vCPUs (AMD EPYC).", "r²SCAN+rVV10 single points that steer the search in the DFT code, 4 runs (65 atoms): 248 to 570 s each on 16 vCPUs (AMD EPYC, Intel Xeon).", "search for sites and paths on the learned potential PET-OMat-S v1.0.0, corrected to the DFT points so far, 3 runs (65 atoms): 194 to 292 s each on 8 vCPUs (AMD EPYC, Intel Xeon).", "r²SCAN+rVV10 points that settle a minimum, and its search for lower states, in the DFT code, 2 runs (65 atoms): 400 to 524 s each on 16 vCPUs (AMD EPYC, Intel Xeon).", "r²SCAN+rVV10 points that settle a saddle, and its search for lower states, in the DFT code, 2 runs (65 atoms): 1,063 to 2,028 s each on 16 vCPUs (AMD EPYC, Intel Xeon).", "r²SCAN+rVV10 single point of a clean slab, with the search for lower states, in the DFT code (64 atoms): 817 s on 16 vCPUs (AMD EPYC 9755).", "r²SCAN+rVV10 states of a free atom in the DFT code (1 atoms): 40 s on 8 vCPUs (AMD EPYC).", "r²SCAN+rVV10 single points for the adatom's vibrations in the DFT code, 2 runs (65 atoms): 560 to 869 s each on 16 vCPUs (AMD EPYC).", "PBEsol relaxation of a bulk metal in the DFT code (1 atoms): 7 s on 8 vCPUs (AMD EPYC).", "PBEsol relaxation of a clean slab, 2 runs (64 atoms): 80 to 748 s each on 16 vCPUs (Intel Xeon).", "PBEsol single point of a clean slab, with the search for lower states, in the DFT code (64 atoms): 280 s on 16 vCPUs (AMD EPYC).", "PBEsol states of a free atom in the DFT code (1 atoms): 14 s on 8 vCPUs (AMD EPYC).", "PBEsol points that settle a minimum, and its search for lower states, in the DFT code, 2 runs (65 atoms): 242 to 664 s each on 16 vCPUs (AMD EPYC, Intel Xeon).", "PBEsol points that settle a saddle, and its search for lower states, in the DFT code, 2 runs (65 atoms): 443 to 530 s each on 16 vCPUs (AMD EPYC).", "RPBE relaxation of a bulk metal in the DFT code (1 atoms): 7 s on 8 vCPUs (AMD EPYC).", "RPBE relaxation of a clean slab, 2 runs (64 atoms): 30 to 313 s each on 16 vCPUs (Intel Xeon).", "RPBE single point of a clean slab, with the search for lower states, in the DFT code (64 atoms): 246 s on 16 vCPUs (Intel Xeon).", "RPBE states of a free atom in the DFT code (1 atoms): 16 s on 8 vCPUs (AMD EPYC).", "RPBE points that settle a minimum, and its search for lower states, in the DFT code, 2 runs (65 atoms): 450 to 2,493 s each on 16 vCPUs (Intel Xeon).", "RPBE points that settle a saddle, and its search for lower states, in the DFT code, 2 runs (65 atoms): 961 to 1,882 s each on 16 vCPUs (AMD EPYC, Intel Xeon)."]}